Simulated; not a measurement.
{"material": "TaSn2", "space_group": "Fddd (70)", "method": "Plane-wave PAW DFT in our DFT code, on a perfect, fully ordered crystal, which may really be disordered, or stable only at another pressure or temperature. The main method, r²SCAN, relaxed it at 0 K within its space group, and searched its primitive cell for a lower electronic or magnetic state. Its Fermi surface is in r²SCAN, PBEsol, LAK (the meta-GGA of Lebeda, Aschebrock and Kümmel), HSE06 and r²SCAN with spin–orbit coupling, all from that structure and any moments, with no further search. Spin–orbit coupling is left out unless it's named. The interpolated bands were cut into sheets at a row of energies, for a thermal mean at 295 K, and Chambers's formula was summed over the electrons' semiclassical orbits on them, without magnetic breakdown. Except in any section on phonons, the scattering isn't calculated. Every state is assumed to have either the same mean free path λ or the same relaxation time, whose size then cancels from the weak-field Hall coefficient. In r²SCAN, PBEsol, LAK, HSE06 and r²SCAN with spin–orbit coupling the sheets are the program's coarser ones, since the run with the usual ones failed. The Hall tensors for assumed scattering in r²SCAN, PBEsol, LAK, HSE06 and r²SCAN with spin–orbit coupling, at 295 K, and any bands' parts of them, come instead from further runs, in which our own code summed the weak-field limit of Chambers's formula over the sheets' triangles, with no orbits. Those sheets were cut at the usual accuracy, though in r²SCAN, PBEsol, LAK, HSE06 and r²SCAN with spin–orbit coupling without the program's optional refinement.", "definitions": "The Hall tensor R is that of E = (R B) × J, and is negative for electrons. Its mean is a third of its trace. The Hall density is 1/|eR|, from that mean, and counts the carriers only for a single round pocket. ρλ is the resistivity times an equal path, and its mean is that of the mean conductivity. The Hall mobility is the size of the mean R over the mean resistivity, so in an anisotropic metal it mixes directions. It's left out where the anisotropy is extreme, or puts it above the mobility for every choice of axes. The ballistic conductance is per area of the named plane. x lies along a, y in the plane of a and b, and z at right angles to both.", "tests": "Our tests, as shares of a Hall tensor's largest component (or of 0.5e-10 m³/C, if that is more), for assumed scattering: in the main method, finer meshes and sheets moved about 4,000 metals' tensors at 0 K by a median 0.3%, about one in 100 by over 10%, and the worst by 56%. Our own sum over the triangles stands in for the orbits where the usual sheets failed, where ρλ differs over tenfold between directions, or where the tensors at 0 and 295 K lie very far apart. In PBEsol, VASP with BoltzTraP2 repeated 131 cells of up to 8 atoms within a median 2.5% for equal paths and 5% for equal times, though a tenth were over about 20% off, and the worst 73%. The finer settings moved the mean transverse magnetoresistance at 100 T nm by a median 0.3% of itself and up to 20%, where it's over 0.001%. HSE06's k-mesh is twice as coarse as the others', and neither it nor the phonons' meshes were tested.", "lab_check": "Our Hall coefficients missed their lab check, which was fixed beforehand for equal paths. In 15 nonmagnetic compounds at room temperature, two of them silicides and none an aluminide, the main method's differed from the measured ones by a median 59%, with one sign wrong, and 5 of 14 elements' signs were wrong too. For equal times the compounds' differed by 57%, with no sign wrong. With the phonons' own scattering they differed by 39%, with no sign wrong, in the 14 that gave a value. Most of the measurements are of films or were read off figures, and three doubtful ones were left out. Other studies of three of our worst misses, which we looked for only afterwards, differ from those used by up to tenfold and lie nearer to ours, so these figures may overstate our errors up to twofold.", "doubts": ["Some of these results are doubtful; see the notes after them."], "with_the_phonons'_scattering": "Its phonons weren't calculated, so its stability is unchecked too.", "Hall_coefficient_at_295_K_for_assumed_scattering_1e-10_m3_C": {"r²SCAN": {"equal_mean_free_paths": {"field along a": -4.07, "field along b": -0.156, "field along c": 1.45, "mean": -0.924}, "equal_relaxation_times": {"field along a": -5.25, "field along b": -3.88, "field along c": 1.94, "mean": -2.39}}, "PBEsol": {"equal_mean_free_paths": {"field along a": -3.82, "field along b": 0.147, "field along c": 1.14, "mean": -0.844}, "equal_relaxation_times": {"field along a": -5.5, "field along b": -3.8, "field along c": 1.68, "mean": -2.54}}, "LAK": {"equal_mean_free_paths": {"field along a": -4.54, "field along b": -0.673, "field along c": 1.2, "mean": -1.34}, "equal_relaxation_times": {"field along a": -5.58, "field along b": -4.39, "field along c": 1.46, "mean": -2.83}}, "HSE06": {"equal_mean_free_paths": {"field along a": -4.41, "field along b": 0.052, "field along c": 2.37, "mean": -0.665}, "equal_relaxation_times": {"field along a": -5.47, "field along b": -4.15, "field along c": 2.47, "mean": -2.38}}, "r²SCAN with spin–orbit coupling": {"equal_mean_free_paths": {"field along a": -3.15, "field along b": -0.536, "field along c": -0.757, "mean": -1.48}, "equal_relaxation_times": {"field along a": -4.38, "field along b": -4.22, "field along c": -2.85, "mean": -3.82}}}, "its_mean_for_equal_paths": {"sign": "All 5 methods with a value have it negative, though they share that assumption.", "range_across_methods_1e-10_m3_C": 0.815, "as_percent_of_their_mean_size": 78.0}, "from_that_mean": {"r²SCAN": {"sign": "as of electrons", "Hall_density_1e22_per_cm3": 6.75, "Hall_density_per_atom": 1.51, "Hall_mobility_for_each_nm_of_path_cm2_V_s": 0.498}, "PBEsol": {"sign": "as of electrons", "Hall_density_1e22_per_cm3": 7.39, "Hall_density_per_atom": 1.65, "Hall_mobility_for_each_nm_of_path_cm2_V_s": 0.462}, "LAK": {"sign": "as of electrons", "Hall_density_1e22_per_cm3": 4.66, "Hall_density_per_atom": 1.04, "Hall_mobility_for_each_nm_of_path_cm2_V_s": 0.712}, "HSE06": {"sign": "as of electrons", "Hall_density_1e22_per_cm3": 9.38, "Hall_density_per_atom": 2.1, "Hall_mobility_for_each_nm_of_path_cm2_V_s": 0.353}, "r²SCAN with spin–orbit coupling": {"sign": "as of electrons", "Hall_density_1e22_per_cm3": 4.21, "Hall_density_per_atom": 0.942, "Hall_mobility_for_each_nm_of_path_cm2_V_s": 0.735}}, "by_band_in_r²SCAN_for_equal_paths": {"about": "The bands near the Fermi level, upwards in energy, but for those with next to no part. Two that a screw axis sticks together on a face of the zone count as one.", "bands": [{"percent_of_the_conductivity": 7.8, "part_of_the_mean_Hall_coefficient_1e-10_m3_C": 2.32}, {"percent_of_the_conductivity": 52.8, "part_of_the_mean_Hall_coefficient_1e-10_m3_C": 2.94}, {"percent_of_the_conductivity": 29.1, "part_of_the_mean_Hall_coefficient_1e-10_m3_C": -3.79}, {"percent_of_the_conductivity": 10.3, "part_of_the_mean_Hall_coefficient_1e-10_m3_C": -2.41}]}, "magnetoresistance": {"about": "The rise of the resistivity in a field, in % and to no finer than 0.001, for equal paths. It depends only on the field times the path. A mean is over fields and currents along x, y and z. These values have no lab check.", "transverse_mean": {"r²SCAN": {"100 T nm": 4.7, "1000 T nm": 93.0}, "PBEsol": {"100 T nm": 4.7, "1000 T nm": 95.0}, "LAK": {"100 T nm": 4.6, "1000 T nm": 92.0}, "HSE06": {"100 T nm": 4.6, "1000 T nm": 92.0}, "r²SCAN with spin–orbit coupling": {"100 T nm": 3.4, "1000 T nm": 85.0}}, "longitudinal_mean": {"r²SCAN": {"100 T nm": 2.1, "1000 T nm": 29.0}, "PBEsol": {"100 T nm": 2.1, "1000 T nm": 29.0}, "LAK": {"100 T nm": 2.0, "1000 T nm": 28.0}, "HSE06": {"100 T nm": 2.1, "1000 T nm": 28.0}, "r²SCAN with spin–orbit coupling": {"100 T nm": 1.6, "1000 T nm": 26.0}}, "in_r²SCAN_at_100_T_nm": {"field along x": {"current along x": 2.0, "current along y": 3.8, "current along z": 6.2}, "field along y": {"current along x": 2.8, "current along y": 1.3, "current along z": 5.3}, "field along z": {"current along x": 5.1, "current along y": 4.7, "current along z": 2.9}}}, "Fermi_surface": {"r²SCAN": {"rho_lambda_1e-16_ohm_m2": {"along a": 18.9, "along b": 15.1, "along c": 23.5, "mean": 18.6}, "mean_speed_1e5_m_s": 5.0, "ballistic_conductance_1e15_S_m2": {"(001)": 0.335, "(100)": 0.402, "(010)": 0.448, "(110)": 0.42, "(101)": 0.395, "(011)": 0.442, "(111)": 0.415}}, "PBEsol": {"rho_lambda_1e-16_ohm_m2": {"along a": 18.6, "along b": 14.9, "along c": 23.0, "mean": 18.3}, "mean_speed_1e5_m_s": 4.72, "ballistic_conductance_1e15_S_m2": {"(001)": 0.342, "(100)": 0.407, "(010)": 0.455, "(110)": 0.427, "(101)": 0.401, "(011)": 0.448, "(111)": 0.421}}, "LAK": {"rho_lambda_1e-16_ohm_m2": {"along a": 19.2, "along b": 15.3, "along c": 23.8, "mean": 18.8}, "mean_speed_1e5_m_s": 5.18, "ballistic_conductance_1e15_S_m2": {"(001)": 0.331, "(100)": 0.397, "(010)": 0.443, "(110)": 0.413, "(101)": 0.39, "(011)": 0.436, "(111)": 0.408}}, "HSE06": {"rho_lambda_1e-16_ohm_m2": {"along a": 19.1, "along b": 15.5, "along c": 23.7, "mean": 18.8}, "mean_speed_1e5_m_s": 5.7, "ballistic_conductance_1e15_S_m2": {"(001)": 0.33, "(100)": 0.396, "(010)": 0.438, "(110)": 0.413, "(101)": 0.39, "(011)": 0.433, "(111)": 0.409}}, "r²SCAN with spin–orbit coupling": {"rho_lambda_1e-16_ohm_m2": {"along a": 20.4, "along b": 16.7, "along c": 25.0, "mean": 20.2}, "mean_speed_1e5_m_s": 4.74, "ballistic_conductance_1e15_S_m2": {"(001)": 0.314, "(100)": 0.371, "(010)": 0.406, "(110)": 0.387, "(101)": 0.365, "(011)": 0.402, "(111)": 0.382}}}, "at_0_K": {"Hall_coefficient_1e-10_m3_C": {"r²SCAN": {"equal_mean_free_paths": {"field along a": -4.31, "field along b": -0.587, "field along c": 1.87, "mean": -1.01}, "equal_relaxation_times": {"field along a": -5.25, "field along b": -3.65, "field along c": 2.6, "mean": -2.1}}}, "largest_change_of_a_component_with_finer_meshes_and_sheets_in_r²SCAN": {"equal_mean_free_paths": {"1e-10_m3_C": 0.014, "percent_of_the_largest_component": 0.3}, "equal_relaxation_times": {"1e-10_m3_C": 0.006, "percent_of_the_largest_component": 0.1}}}, "copper_calculated_likewise": {"Hall_coefficient_at_295_K_1e-10_m3_C": {"with_the_phonons'_scattering": {"r²SCAN": -0.399, "PBEsol": -0.389, "RPBE": -0.477}, "equal_mean_free_paths": {"r²SCAN": -0.357, "PBEsol": -0.358, "LAK": -0.35, "HSE06": -0.375}, "equal_relaxation_times": {"r²SCAN": -0.452, "PBEsol": -0.453, "LAK": -0.444, "HSE06": -0.472}}, "transverse_magnetoresistance_at_100_T_nm_percent": {"r²SCAN": 0.027, "PBEsol": 0.027, "LAK": 0.027, "HSE06": 0.028}}, "structure_in_r²SCAN": {"conventional_cell": {"lengths_A": [5.6754, 9.8154, 19.2646], "angles_deg": [90.0, 90.0, 90.0]}, "primitive_vectors_A": [[0.0, 4.9077, 9.6323], [2.8377, 0.0, 9.6323], [2.8377, 4.9077, 0.0]], "fractional_sites": [["Ta", 0.8774, 0.8774, 0.6226], ["Ta", 0.6226, 0.6226, 0.8774], ["Ta", 0.3726, 0.3726, 0.6274], ["Ta", 0.6274, 0.6274, 0.3726], ["Sn", 0.9178, 0.5822, 0.9178], ["Sn", 0.5822, 0.9178, 0.5822], ["Sn", 0.3322, 0.6678, 0.3322], ["Sn", 0.6678, 0.3322, 0.6678], ["Sn", 0.1687, 0.1687, 0.3313], ["Sn", 0.3313, 0.3313, 0.1687], ["Sn", 0.0813, 0.0813, 0.9187], ["Sn", 0.9187, 0.9187, 0.0813]]}, "notes_on_the_results": {"doubts": ["In HSE06 the program warned of a possible lower state, with a gap or unpaired spins, though true metals can get that warning too. None was searched for.", "In r²SCAN its bands' parts of the mean Hall coefficient for equal paths nearly cancel, so unequal scattering could change even its sign."]}, "run_times": ["r²SCAN relaxation of the crystal, with a search for lower electronic states, in our DFT code (12 atoms): 346 s on 32 vCPUs (AMD EPYC).", "r²SCAN Fermi sheets at 295 K, with their orbits in a magnetic field, in our DFT code, in which at least one calculation stopped for want of memory: 334 s on 16 vCPUs (Intel Xeon).", "r²SCAN Fermi sheets at 295 K, with their orbits in a magnetic field, in our DFT code (12 atoms): 175 s on 16 vCPUs (Intel Xeon).", "r²SCAN Fermi sheets at 0 K, with their orbits in a magnetic field, in our DFT code, 2 runs (12 atoms): 57 to 362 s each on 16 vCPUs (AMD EPYC 9R45, Intel Xeon).", "PBEsol Fermi sheets at 295 K, with their orbits in a magnetic field, in our DFT code, in which at least one calculation stopped for want of memory: 117 s on 16 vCPUs (AMD EPYC).", "PBEsol Fermi sheets at 295 K, with their orbits in a magnetic field, in our DFT code (12 atoms): 97 s on 16 vCPUs (Intel Xeon).", "LAK Fermi sheets at 295 K, with their orbits in a magnetic field, in our DFT code, in which at least one calculation stopped for want of memory: 343 s on 16 vCPUs (Intel Xeon).", "LAK Fermi sheets at 295 K, with their orbits in a magnetic field, in our DFT code (12 atoms): 212 s on 16 vCPUs (Intel Xeon).", "HSE06 Fermi sheets at 295 K, with their orbits in a magnetic field, in our DFT code, in which at least one calculation stopped for want of memory: 682 s on 16 vCPUs (Intel Xeon).", "HSE06 Fermi sheets at 295 K, with their orbits in a magnetic field, in our DFT code (12 atoms): 121 s on 16 vCPUs (AMD EPYC).", "r²SCAN with spin–orbit coupling Fermi sheets at 295 K, with their orbits in a magnetic field, in our DFT code, in which at least one calculation stopped for want of memory: 791 s on 16 vCPUs (Intel Xeon).", "r²SCAN with spin–orbit coupling Fermi sheets at 295 K, with their orbits in a magnetic field, in our DFT code (12 atoms): 155 s on 16 vCPUs (AMD EPYC).", "r²SCAN Fermi sheets at 295 K, for the sum over their triangles, in our DFT code (12 atoms): 66 s on 16 vCPUs (AMD EPYC).", "PBEsol Fermi sheets at 295 K, for the sum over their triangles, in our DFT code (12 atoms): 144 s on 16 vCPUs (Intel Xeon).", "LAK Fermi sheets at 295 K, for the sum over their triangles, in our DFT code (12 atoms): 168 s on 16 vCPUs (Intel Xeon).", "HSE06 Fermi sheets at 295 K, for the sum over their triangles, in our DFT code (12 atoms): 237 s on 16 vCPUs (AMD EPYC).", "r²SCAN with spin–orbit coupling Fermi sheets at 295 K, for the sum over their triangles, in our DFT code (12 atoms): 299 s on 16 vCPUs (AMD EPYC)."]}